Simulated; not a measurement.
{"material": "Zn(0001) on TiN(001) (rock salt structure)", "family": "metal films on conducting carbides and nitrides", "design": {"metal": "Zn(0001)", "substrate": "TiN(001)"}, "interface": "Zn(0001) on TiN(001) (rock salt structure)", "metal_structure": "hcp", "model": "A clean film on a clean face, at 0 K. It is strained to a common cell with at least six of its atoms to a layer, and never to a smaller one or a multiple of that, even where the two lattices match, so it usually meets the face at many different sites. The work of adhesion is the work to part them, or twice the metal's surface energy if that is less. The contact angle follows from it by the Young–Dupré equation.", "method": "r²SCAN+rVV10 with PAW at 450 eV, in the DFT code. The learned potential PET-MAD searched for the face's reconstruction and the film's placing, and DFT relaxed the lowest that it found, with the ceramic's lower half held and the film's outer layers rigid. There is no dipole correction. Each material's crystal and surface energy, and an insulator's band edges, were calculated once beforehand, and aren't among this design's timed runs.", "check_against_measurements": {"summary": "The work of adhesion was compared with published wetting, mostly read at second hand (Samsonov 1980, Xiao 1996, Nicholas 1998, Frage 2002, and others). Nearly all is of liquid drops, whose works were divided by 0.78, the median ratio of the liquids' measured tensions to the calculated surface energies. Only six pairs on these crystals were scored, too few for a verdict. Changes between Ag, Cu, Co and Ni on TiN were 0.89 J/m² off, against 1.68 for predicting none. The one change of substrate was 2.7 J/m² off, against a single doubtful angle for Co on ZrN, so the least change is supported only for a change of metal. On TiN and TiC, Ag, Cu, Co and Sn came out 0.5 to 1.2 J/m² too high. Pairs that reacted in the laboratory or were disputed were left out, though some are allowed here, such as Co on TiC. The angle was not scored, and the height is unchecked. Those six are all on the rock salt structure. Two that were found later, Cu on Mo₂C and Ag on Ti₂SnC, were missed by 0.1 and 0.2 J/m². The second was calculated to wet fully, so its value is just twice silver's surface energy. The other structures are unchecked, as are films of Sb, Bi and compounds.", "properties": {"work of adhesion": {"bar": "missed, with an error in a change of 1.30 J/m² where at most 0.45 was allowed, on 4 independent changes where 8 were needed", "least_change_taken_as_resolved": "1.5 J/m²"}}}, "work_of_adhesion_J_per_m2": 1.15, "work_to_part_J_per_m2": 1.19, "work_to_part_before_sides_relax_J_per_m2": 1.56, "work_to_part_by_PET_MAD_J_per_m2": 0.66, "given_back_as_sides_relax_J_per_m2": {"film": 0.13, "ceramic": 0.24}, "contact_angle_degrees": 0, "metal_surface_energy_J_per_m2": 0.58, "ceramic_surface_energy_mean_of_both_faces_J_per_m2": 1.86, "first_layer_above_highest_ceramic_atom_angstrom": 2.66, "first_layer_to_nearest_ceramic_atom": {"Zn–Ti": {"least_angstrom": 2.87, "mean_angstrom": 2.98, "film_atoms": 15, "film_atoms_near_the_least": 15, "near_means_within_angstrom": 0.35}, "Zn–N": {"least_angstrom": 2.17, "mean_angstrom": 2.95, "film_atoms": 15, "film_atoms_near_the_least": 4, "near_means_within_angstrom": 0.35}}, "in_the_top_angstrom_of_a_cell_of_the_bare_face": "1 N and 1 Ti", "area_angstrom2": 89.3, "film_principal_strains": [0.0209, -0.0176], "angle_as_laid_between_film_shortest_in_plane_bond_and_face_shortest_repeat_degrees": 4.4, "k_mesh": [3, 3, 1], "structure_relaxed_by_PET_MAD": {"cell_angstrom": [[2.988, 8.963, 0.0], [-8.963, 2.988, 0.0], [0.0, 0.0, 27.422]], "elements": ["Ti", "Ti", "Ti", "Ti", "Ti", "Ti", "Ti", "Ti", "Ti", "Ti", "N", "N", "N", "N", "N", "N", "N", "N", "N", "N", "Ti", "Ti", "Ti", "Ti", "Ti", "Ti", "Ti", "Ti", "Ti", "Ti", "N", "N", "N", "N", "N", "N", "N", "N", "N", "N", "Ti", "Ti", "Ti", "Ti", "Ti", "Ti", "Ti", "Ti", "Ti", "Ti", "N", "N", "N", "N", "N", "N", "N", "N", "N", "N", "Ti", "Ti", "Ti", "Ti", "Ti", "Ti", "Ti", "Ti", "Ti", "Ti", "N", "N", "N", "N", "N", "N", "N", "N", "N", "N", "Zn", "Zn", "Zn", "Zn", "Zn", "Zn", "Zn", "Zn", "Zn", "Zn", "Zn", "Zn", "Zn", "Zn", "Zn", "Zn", "Zn", "Zn", "Zn", "Zn", "Zn", "Zn", "Zn", "Zn", "Zn", "Zn", "Zn", "Zn", "Zn", "Zn", "Zn", "Zn", "Zn", "Zn", "Zn", "Zn", "Zn", "Zn", "Zn", "Zn", "Zn", "Zn", "Zn", "Zn", "Zn", "Zn", "Zn", "Zn", "Zn", "Zn", "Zn", "Zn", "Zn", "Zn", "Zn", "Zn", "Zn", "Zn", "Zn", "Zn"], "positions_angstrom": [[-4.482, 4.481, 5.66], [-4.482, 7.469, 5.66], [-4.482, 10.456, 5.66], [-1.494, 4.481, 5.66], [-1.494, 7.469, 5.66], [-1.494, 10.456, 5.66], [-7.469, 4.481, 5.66], [1.494, 4.481, 5.66], [1.494, 7.469, 5.66], [-1.494, 1.493, 5.66], [-5.976, 5.975, 5.5], [-5.976, 8.963, 5.5], [2.987, 8.963, 5.5], [-2.988, 5.975, 5.5], [-2.988, 8.963, 5.5], [-5.976, 2.987, 5.5], [-0.0, 2.987, 5.5], [-0.0, 5.975, 5.5], [-0.0, 8.963, 5.5], [-2.988, 2.987, 5.5], [-5.975, 2.988, 7.657], [-5.975, 5.975, 7.657], [-5.975, 8.963, 7.657], [-2.988, 2.988, 7.657], [-2.988, 5.975, 7.657], [-2.988, 8.963, 7.657], [0.0, 0.0, 7.657], [-0.0, 2.988, 7.657], [-0.0, 5.975, 7.657], [-0.0, 8.963, 7.657], [-4.482, 4.481, 7.657], [-4.482, 7.469, 7.657], [-4.482, 10.457, 7.657], [-1.494, 4.481, 7.657], [-1.494, 7.469, 7.657], [-4.482, 1.494, 7.657], [-7.469, 4.481, 7.657], [1.494, 4.481, 7.657], [1.494, 7.469, 7.657], [-1.494, 1.494, 7.657], [-4.484, 4.482, 9.754], [-4.484, 7.477, 9.76], [-4.487, 10.459, 9.758], [-1.491, 4.484, 9.758], [-1.494, 7.468, 9.76], [-4.482, 1.496, 9.755], [-7.468, 4.482, 9.759], [1.498, 4.491, 9.769], [1.487, 7.467, 9.769], [-1.495, 1.494, 9.76], [-5.974, 5.978, 9.809], [-5.975, 8.965, 9.807], [-0.001, 0.001, 9.819], [-2.988, 5.977, 9.801], [-2.986, 8.963, 9.801], [-5.974, 2.988, 9.808], [0.004, 2.988, 9.818], [0.002, 5.975, 9.807], [0.001, 8.962, 9.811], [-2.986, 2.988, 9.81], [-5.968, 2.984, 11.862], [-5.98, 5.954, 11.85], [-5.96, 8.999, 11.871], [-2.993, 2.991, 11.859], [-2.994, 5.952, 11.842], [-2.982, 8.986, 11.846], [3.007, 8.976, 11.872], [-0.018, 2.976, 11.861], [-0.02, 5.946, 11.868], [0.007, 8.985, 11.86], [-4.482, 4.481, 11.871], [-4.474, 7.472, 11.874], [-4.475, 10.467, 11.872], [-1.498, 4.473, 11.876], [-1.502, 7.468, 11.872], [-1.49, 10.461, 11.871], [-7.465, 4.483, 11.879], [1.496, 4.477, 11.896], [1.491, 7.478, 11.889], [-1.492, 1.499, 11.878], [-1.63, 7.422, 14.058], [-2.916, 9.63, 14.848], [-5.517, 9.795, 14.861], [-7.889, 10.282, 14.126], [-1.565, 11.972, 14.663], [-4.096, 12.153, 14.707], [-6.64, 12.368, 14.901], [-0.286, 9.484, 14.915], [-0.164, 14.299, 14.89], [-2.798, 14.47, 14.974], [-5.417, 14.611, 15.001], [0.975, 11.815, 14.824], [-1.406, 16.48, 14.053], [-4.12, 16.618, 14.108], [-6.514, 17.116, 14.875], [-0.409, 8.032, 17.243], [-1.597, 10.439, 17.05], [-4.186, 10.619, 17.053], [-6.799, 10.797, 17.112], [-0.223, 12.651, 17.229], [-2.788, 12.824, 17.202], [-5.366, 13.003, 17.226], [-7.966, 13.218, 17.149], [1.168, 14.883, 17.125], [-1.417, 15.084, 17.151], [-4.01, 15.264, 17.224], [-6.605, 15.455, 17.239], [-2.996, 8.246, 17.252], [-5.601, 8.44, 17.218], [-5.196, 17.632, 17.175], [-1.74, 7.391, 19.551], [-2.935, 9.782, 19.551], [-5.524, 9.981, 19.551], [-8.114, 10.18, 19.551], [-1.541, 11.972, 19.551], [-4.13, 12.172, 19.551], [-6.719, 12.371, 19.551], [-0.346, 9.582, 19.551], [-0.146, 14.163, 19.551], [-2.736, 14.362, 19.551], [-5.325, 14.562, 19.551], [1.048, 11.773, 19.551], [-1.342, 16.554, 19.551], [-3.931, 16.753, 19.551], [-6.52, 16.952, 19.551], [-0.412, 8.055, 21.922], [-1.607, 10.445, 21.922], [-4.196, 10.644, 21.922], [-6.786, 10.844, 21.922], [-0.213, 12.636, 21.922], [-2.802, 12.836, 21.922], [-5.392, 13.035, 21.922], [-7.981, 13.234, 21.922], [1.181, 14.827, 21.922], [-1.408, 15.026, 21.922], [-3.997, 15.226, 21.922], [-6.587, 15.425, 21.922], [-3.001, 8.254, 21.922], [-5.591, 8.454, 21.922], [-5.192, 17.616, 21.922]]}, "structure_relaxed_by_DFT": {"cell_angstrom": [[2.988, 8.963, 0.0], [-8.963, 2.988, 0.0], [0.0, 0.0, 27.422]], "elements": ["Ti", "Ti", "Ti", "Ti", "Ti", "Ti", "Ti", "Ti", "Ti", "Ti", "N", "N", "N", "N", "N", "N", "N", "N", "N", "N", "Ti", "Ti", "Ti", "Ti", "Ti", "Ti", "Ti", "Ti", "Ti", "Ti", "N", "N", "N", "N", "N", "N", "N", "N", "N", "N", "Ti", "Ti", "Ti", "Ti", "Ti", "Ti", "Ti", "Ti", "Ti", "Ti", "N", "N", "N", "N", "N", "N", "N", "N", "N", "N", "Ti", "Ti", "Ti", "Ti", "Ti", "Ti", "Ti", "Ti", "Ti", "Ti", "N", "N", "N", "N", "N", "N", "N", "N", "N", "N", "Zn", "Zn", "Zn", "Zn", "Zn", "Zn", "Zn", "Zn", "Zn", "Zn", "Zn", "Zn", "Zn", "Zn", "Zn", "Zn", "Zn", "Zn", "Zn", "Zn", "Zn", "Zn", "Zn", "Zn", "Zn", "Zn", "Zn", "Zn", "Zn", "Zn", "Zn", "Zn", "Zn", "Zn", "Zn", "Zn", "Zn", "Zn", "Zn", "Zn", "Zn", "Zn", "Zn", "Zn", "Zn", "Zn", "Zn", "Zn", "Zn", "Zn", "Zn", "Zn", "Zn", "Zn", "Zn", "Zn", "Zn", "Zn", "Zn", "Zn"], "positions_angstrom": [[-4.482, 4.481, 5.66], [-4.482, 7.469, 5.66], [-4.482, 10.456, 5.66], [-1.494, 4.481, 5.66], [-1.494, 7.469, 5.66], [-1.494, 10.456, 5.66], [-7.469, 4.481, 5.66], [1.494, 4.481, 5.66], [1.494, 7.469, 5.66], [-1.494, 1.493, 5.66], [-5.976, 5.975, 5.5], [-5.976, 8.963, 5.5], [2.987, 8.963, 5.5], [-2.988, 5.975, 5.5], [-2.988, 8.963, 5.5], [-5.976, 2.987, 5.5], [-0.0, 2.987, 5.5], [-0.0, 5.975, 5.5], [-0.0, 8.963, 5.5], [-2.988, 2.987, 5.5], [-5.975, 2.988, 7.657], [-5.975, 5.975, 7.657], [-5.975, 8.963, 7.657], [-2.988, 2.988, 7.657], [-2.988, 5.975, 7.657], [-2.988, 8.963, 7.657], [0.0, 0.0, 7.657], [0.0, 2.988, 7.657], [0.0, 5.975, 7.657], [0.0, 8.963, 7.657], [-4.482, 4.481, 7.657], [-4.482, 7.469, 7.657], [-4.482, 10.457, 7.657], [-1.494, 4.481, 7.657], [-1.494, 7.469, 7.657], [-4.482, 1.494, 7.657], [-7.469, 4.481, 7.657], [1.494, 4.481, 7.657], [1.494, 7.469, 7.657], [-1.494, 1.494, 7.657], [-4.486, 4.476, 9.756], [-4.48, 7.471, 9.768], [-4.477, 10.465, 9.757], [-1.496, 4.472, 9.757], [-1.491, 7.467, 9.769], [-4.474, 1.496, 9.76], [-7.473, 4.48, 9.758], [1.494, 4.48, 9.773], [1.496, 7.472, 9.77], [-1.49, 1.493, 9.761], [-5.977, 5.974, 9.801], [-5.974, 8.965, 9.793], [0.002, 0.002, 9.808], [-2.988, 5.972, 9.795], [-2.985, 8.965, 9.794], [-5.974, 2.989, 9.798], [-0.002, 2.985, 9.809], [0.001, 5.973, 9.796], [0.003, 8.963, 9.802], [-2.988, 2.986, 9.802], [-5.958, 2.985, 11.876], [-6.002, 5.942, 11.847], [-5.963, 9.006, 11.834], [-3.011, 2.987, 11.883], [-2.992, 5.929, 11.831], [-2.975, 9.009, 11.834], [3.034, 8.969, 11.882], [-0.049, 2.976, 11.877], [-0.005, 5.943, 11.839], [0.038, 8.988, 11.857], [-4.487, 4.485, 11.85], [-4.472, 7.471, 11.868], [-4.476, 10.456, 11.852], [-1.496, 4.479, 11.856], [-1.5, 7.464, 11.873], [-1.488, 10.452, 11.848], [-7.469, 4.488, 11.853], [1.505, 4.486, 11.891], [1.488, 7.462, 11.886], [-1.492, 1.488, 11.856], [-1.668, 7.416, 14.052], [-2.932, 9.696, 14.729], [-5.498, 9.896, 14.695], [-8.007, 10.217, 14.269], [-1.551, 11.962, 14.604], [-4.111, 12.15, 14.618], [-6.679, 12.38, 14.706], [-0.332, 9.569, 14.729], [-0.15, 14.229, 14.74], [-2.764, 14.392, 14.766], [-5.388, 14.57, 14.768], [1.008, 11.803, 14.665], [-1.377, 16.504, 14.039], [-4.041, 16.66, 14.157], [-6.527, 17.033, 14.733], [-0.412, 8.036, 17.046], [-1.595, 10.438, 16.95], [-4.196, 10.626, 16.952], [-6.804, 10.815, 16.961], [-0.218, 12.661, 17.054], [-2.788, 12.84, 17.033], [-5.365, 13.031, 17.035], [-7.959, 13.232, 16.986], [1.185, 14.875, 16.991], [-1.413, 15.076, 16.988], [-4.005, 15.273, 17.012], [-6.6, 15.465, 17.05], [-2.993, 8.238, 17.092], [-5.581, 8.442, 17.06], [-5.174, 17.633, 17.026], [-1.74, 7.396, 19.365], [-2.935, 9.786, 19.365], [-5.524, 9.985, 19.365], [-8.113, 10.184, 19.365], [-1.54, 11.977, 19.365], [-4.13, 12.176, 19.365], [-6.719, 12.375, 19.365], [-0.345, 9.587, 19.365], [-0.146, 14.168, 19.365], [-2.735, 14.367, 19.365], [-5.325, 14.566, 19.365], [1.049, 11.778, 19.365], [-1.341, 16.558, 19.365], [-3.93, 16.757, 19.365], [-6.52, 16.956, 19.365], [-0.412, 8.06, 21.735], [-1.607, 10.45, 21.735], [-4.196, 10.649, 21.735], [-6.785, 10.848, 21.735], [-0.213, 12.641, 21.735], [-2.802, 12.84, 21.735], [-5.391, 13.039, 21.735], [-7.98, 13.238, 21.735], [1.182, 14.832, 21.735], [-1.408, 15.031, 21.735], [-3.997, 15.23, 21.735], [-6.586, 15.429, 21.735], [-3.001, 8.259, 21.735], [-5.59, 8.458, 21.735], [-5.192, 17.62, 21.735]]}, "work_of_adhesion_is_capped": "The calculated work to part is larger than the metal's own work of cohesion, so the work of adhesion is the latter. The work to part is the interface's, and a margin of under about 0.1 J/m² doesn't settle which would break first.", "run_times": ["search of a film's placings with PET-MAD (140 atoms): 84 s on 16 vCPUs (Intel Xeon).", "r²SCAN+rVV10 relaxation of a slab, 5 runs (60 to 140 atoms): 36 to 349 s each on 16 vCPUs (AMD EPYC, Intel Xeon)."]}